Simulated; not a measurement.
{"formula": "Bi3InSn2Se8", "space_group": "C2/m", "property": "Seebeck coefficient against doping and temperature", "of": {"carriers": "holes"}, "method": {"name": "Boltzmann equation at a constant relaxation time, on HSE06's bands with spin–orbit coupling, as our own script fitted them to its levels and r²SCAN's", "program": "The DFT code and BoltzTraP2 26.3.1", "known_error": "In our tests on five undoped semimetals at 300 K, it had the wrong sign in two, and missed the measured coefficients by 8 to 79 μV/K, while it gave another, Fe₂VAl, a false gap of about 1 eV. In later tests with the DFT code on ScAs and WSi₂, whose bands overlap by over 1 eV, it had the right signs, and missed their small coefficients by up to 7 μV/K. In our tests on 16 doped crystals with gaps under 1 eV in r²SCAN, it missed 66 measured coefficients by 20 μV/K in the median, and nine in ten by under 70. Our checks add no k-points between the lines that a note describes, so a value can occasionally be off by several times what they show, above all where many bands cross near an edge, as in a supercell."}, "notes": ["The undoped values hang on the gap, and the coefficient above all on the assumption that electrons and holes have the same relaxation time.", "Each mass is that of one parabolic band with as many holes and the same conductivity or Seebeck coefficient. Those are of the holes alone, and count the undoped crystal's own among them.", "The values without an axis are for grains of all orientations side by side. In so low a symmetry the axes are the conductivity's principal ones, which are found anew at each doping and temperature.", "While one sign of carrier conducts, the coefficient depends on how the relaxation time changes with energy, and not on its length. The second set of values has scattering in proportion to the density of states, which in doped crystals missed measurements by more, nearly always falling short, and sometimes had the wrong sign.", "The highest power factor is sought among the dopings of 10¹⁷ to 10²¹ per cm³ that give the coefficient the carriers' own sign, and leave the Fermi level within 0.5 eV of the gap.", "Doping only moves the Fermi level in the static crystal's bands, which is crude at 10²¹ per cm³. Phonon drag and polarons are left out, and whether the crystal can be so doped or so heated isn't calculated.", "The remaining notes are on the crystal's structure and ground state.", "Without spin–orbit coupling, the gap in r²SCAN+rVV10 of a compound of Pb, Bi or Po can be far wider than the real one, as it is in PbTe and Bi₂Te₃.", "With spin–orbit coupling a gap in r²SCAN+rVV10 is usually too narrow, so it needn't be nearer the real one than the gap without."], "caution": "Some of these results are doubtful; see the notes after them.", "structure": {"cell": {"a": 13.636, "b": 4.123, "c": 15.429, "beta": 114.09}, "sites": [["Bi", "2a", 0, 0, 0], ["Bi", "4i", 0.3495, 0, 0.1396], ["In", "2d", 0, 0.5, 0.5], ["Sn", "4i", 0.2819, 0, 0.6428], ["Se", "4i", 0.0028, 0, 0.1918], ["Se", "4i", 0.1184, 0, 0.4648], ["Se", "4i", 0.3354, 0, 0.9365], ["Se", "4i", 0.3397, 0, 0.3209]], "relaxed_in": "r²SCAN+rVV10", "starting_structure": "a calculated one from the Open Quantum Materials Database"}, "values": {"net_doping_per_cm3": [1e+18, 1e+19, 1e+20, 1e+21], "seebeck_coefficient_microvolt_per_K": {"300 K": [-68, 238, 151, 29], "600 K": [-91, -48, 183, 82], "900 K": [-76, -66, 77, 121]}, "seebeck_coefficient_with_scattering_by_density_of_states_microvolt_per_K": {"300 K": [-215, -35, 45, 36], "600 K": [-146, -161, -112, 37], "900 K": [-114, -120, -157, 3]}, "seebeck_coefficient_by_axis_microvolt_per_K": {"best conducting": {"300 K": [-116, 233, 168, 38], "600 K": [-107, -68, 190, 90], "900 K": [-87, -77, 69, 126]}, "second": {"300 K": [-125, 283, 148, 8], "600 K": [-123, -93, 187, 47], "900 K": [-99, -93, 39, 95]}, "third": {"300 K": [306, 183, 103, 34], "600 K": [242, 250, 152, 114], "900 K": [236, 242, 204, 140]}}, "conductivity_over_relaxation_time_1e18_per_ohm_m_s": {"300 K": [0.31, 0.51, 3.7, 18], "600 K": [2.1, 1.8, 3.0, 17], "900 K": [4.5, 4.3, 3.8, 16]}, "conductivity_over_relaxation_time_by_axis_1e18_per_ohm_m_s": {"best conducting": {"300 K": [0.51, 0.7, 5.4, 33], "600 K": [3.8, 3.3, 4.8, 31], "900 K": [8.5, 8.0, 6.8, 29]}, "second": {"300 K": [0.3, 0.5, 4.1, 16], "600 K": [2.1, 1.8, 2.7, 13], "900 K": [4.5, 4.2, 3.2, 11]}, "third": {"300 K": [0.11, 0.33, 1.7, 5.7], "600 K": [0.37, 0.48, 1.3, 6.8], "900 K": [0.6, 0.67, 1.5, 7.4]}}, "undoped_seebeck_coefficient_microvolt_per_K": {"300 K": -131, "600 K": -95, "900 K": -78}, "undoped_seebeck_coefficient_with_scattering_by_density_of_states_microvolt_per_K": {"300 K": -209, "600 K": -144, "900 K": -113}, "undoped_seebeck_coefficient_by_axis_microvolt_per_K": {"best conducting": {"300 K": -166, "600 K": -110, "900 K": -88}, "second": {"300 K": -173, "600 K": -125, "900 K": -99}, "third": {"300 K": 272, "600 K": 239, "900 K": 235}}, "undoped_conductivity_over_relaxation_time_1e18_per_ohm_m_s": {"300 K": 0.35, "600 K": 2.2, "900 K": 4.6}, "undoped_conductivity_over_relaxation_time_by_axis_1e18_per_ohm_m_s": {"best conducting": {"300 K": 0.61, "600 K": 3.9, "900 K": 8.6}, "second": {"300 K": 0.35, "600 K": 2.2, "900 K": 4.5}, "third": {"300 K": 0.091, "600 K": 0.36, "900 K": 0.6}}, "undoped_carriers_of_each_sign_per_cm3": {"300 K": 1.5e+18, "600 K": 1.2e+19, "900 K": 3.1e+19}, "fermi_level_below_the_valence_band_top_eV": {"300 K": [-0.06, -0.02, 0.06, 0.19], "600 K": [-0.11, -0.09, 0.01, 0.18], "900 K": [-0.16, -0.15, -0.06, 0.16]}, "conductivity_mass_in_electron_masses": {"300 K": [0.61, 0.62, 0.75, 1.6], "600 K": [0.98, 0.99, 1.1, 1.7], "900 K": [1.3, 1.3, 1.4, 1.8]}, "seebeck_mass_in_electron_masses": {"300 K": [1.0, 1.1, 1.3, 0.96], "600 K": [1.4, 1.4, 1.4, 1.4], "900 K": [1.5, 1.5, 1.5, 1.6]}, "highest_power_factor_over_relaxation_time_1e10_W_per_m_K2_s": {"300 K": 9.1, "600 K": 16, "900 K": 23}, "doping_at_that_power_factor_per_cm3": {"300 K": 2e+20, "600 K": 3e+20, "900 K": 9e+20}, "seebeck_coefficient_at_that_power_factor_microvolt_per_K": {"300 K": 120, "600 K": 148, "900 K": 124}, "gap_of_these_bands_eV": 0.08}, "ground_state": {"method": "r²SCAN+rVV10", "program": "dft", "energy_above_hull_meV_per_atom": 8, "magnetic_order": "none"}, "notes_on_the_results": {"notes": ["The bands are r²SCAN's, corrected by a fit to HSE06's own levels at 36 k-points. Near the edges the fit misses a point that is left out of it by about 2 meV, on average.", "The bands have a gap of 0.08 eV, against a gap of 0.02 eV in r²SCAN with spin–orbit coupling. A narrow gap or an overlap can change much with the method, and these results with it. HSE06 was made self-consistent on a thin k-mesh, which can widen a narrow gap by about 0.05 eV.", "The sums count the calculated bands' states within 1.2 eV of the band edges, with BoltzTraP2's limit on the Fermi function's argument (fd._FD_XMAX) set to 60. For the second set, our script finds the mean squared velocity at each energy in bins of 0.005 meV, on up to eight randomly shifted k-meshes.", "BoltzTraP2 interpolated the bands from 446 k-points that symmetry leaves distinct, and misses further points near the edges by about 3 meV. The crystal's lattice planes lie up to 14.1 Å apart, so each k-point near a band edge was put on a line of 12 across the zone, at right angles to those planes. As a check, the sums were repeated with lines of half as many, and with a Fourier series that is smoother from one line to the next, and on a coarser mesh of the interpolated bands, each time with other random shifts. That changes the given tables of Seebeck coefficients and conductivities by 2% or less, with a coefficient's size taken as at least 86 μV/K and at most 500.", "The undoped crystal's own electrons and holes change the coefficient by 10 μV/K or more up to 10¹⁹ per cm³ at 300 K, up to 10²⁰ at 600 K and up to 10²⁰ at 900 K, and the second set's often at heavier doping and lower temperature too. Those values, of which some even have their sign reversed, hang on the gap, and on giving electrons and holes the same relaxation time."]}, "run_times": {"this_property": ["r²SCAN single point (14 atoms, 36 k-points): 12 s on 4 vCPUs (AMD EPYC).", "r²SCAN single point (14 atoms, 135 k-points): 10 s on 16 vCPUs (Intel Xeon).", "r²SCAN single point with band energies, 3 runs (14 atoms, 80 k-points): from 26 s (bands at 10 k-points) to 75 s (bands at 98 k-points) on 4 vCPUs (Intel Xeon), summing to 2.2 min.", "r²SCAN single point with band energies, 2 runs (14 atoms, 80 k-points): 10 s (bands at 20 k-points) and 15 s (bands at 10 k-points) on 16 vCPUs (AMD EPYC).", "r²SCAN+SOC single point with band energies, 8 runs (14 atoms, 64 k-points): from 24 s (bands at 10 k-points) to 60 s (bands at 52 k-points) on 16 vCPUs (AMD EPYC), summing to 5.8 min.", "Gaussian-process model of a hybrid's correction to the bands, 3 runs: 1 to 2 s each on 4 vCPUs (AMD EPYC), summing to 4 s.", "HSE06+SOC single point with band energies, 5 runs (14 atoms, 15 k-points, bands at 6 k-points, light settings): 93 s to 1.8 min each on 32 vCPUs (AMD EPYC), summing to 8.3 min.", "r²SCAN+SOC single point with band energies, 4 runs (14 atoms, 64 k-points): from 54 s to 3.1 min (both of those: bands at 59 k-points) on 16 vCPUs (Intel Xeon), summing to 7.8 min.", "BoltzTraP2, band interpolation and Boltzmann transport, 4 runs (14 atoms, 8 bands): from 30 s to 53 s (both of those: 446 irreducible k-points) on 4 vCPUs (AMD EPYC), summing to 2.9 min.", "Together these used 8.6 vCPU-hours."]}}